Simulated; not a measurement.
{"formula": "GeVSe4", "space_group": "P2/m", "property": "band gap", "method": {"name": "HSE06, without phonons or spin–orbit coupling", "program": "dft", "known_error": "In our tests HSE06 left no gap in two magnets that are measured to have one of about 1 eV or more."}, "notes": ["The calculation keeps the crystal's symmetry, so it could miss a gap that needs orbitals or charges to order, or atoms to pair.", "The remaining notes are on the crystal's structure and ground state.", "Without a U, r²SCAN+rVV10 can turn an insulating sulfide or selenide with moments into a metal, as r²SCAN did GaV₄S₈ in our tests, though most such metals had no gap in HSE06 either.", "r²SCAN+rVV10 can give a metal moments that are too large, or that the real one lacks, and can choose the wrong order."], "values": {"band_gap_eV": 0.0}, "structure": {"cell": {"a": 6.382, "b": 3.404, "c": 6.493, "beta": 109.28}, "sites": [["Ge", "1a", 0, 0, 0], ["V", "1e", 0.5, 0.5, 0], ["Se", "2m", 0.2511, 0, 0.7576], ["Se", "2n", 0.2631, 0.5, 0.2434]], "relaxed_in": "r²SCAN+rVV10", "starting_structure": "a calculated one from the Alexandria database"}, "ground_state": {"method": "r²SCAN+rVV10", "program": "dft", "energy_above_hull_meV_per_atom": 96, "band_gap_eV": 0.0, "magnetic_order": "antiferromagnetic"}, "run_times": {"this_property": ["HSE06 single point with band energies (12 atoms, 70 k-points, bands at 13 k-points, spin-polarised): 86 s on 16 vCPUs (AMD EPYC).", "HSE06 single point with band energies (12 atoms, 70 k-points, bands at 13 k-points, spin-polarised): 56 s on 32 vCPUs (AMD EPYC).", "PBEsol+U single point, 2 runs (12 atoms, 15 k-points, spin-polarised): 8 to 12 s each on 4 vCPUs (AMD EPYC).", "PBEsol+U search for the lowest filling of the orbitals (12 atoms, 15 k-points, spin-polarised, light settings): 38 s on 4 vCPUs (AMD EPYC).", "Together these used 57 vCPU-minutes."]}}